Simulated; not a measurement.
{"material": "ZrO2 with Nd on 6.25% of the cation sites and compensating vacancies on 1.56% of the O sites, stress-free", "wanted": "its permittivity, stiffness and piezoelectric constants", "series": ["ZrO2 with 2 X on cation sites and 1 anion vacancy, in a cell of 32 formula units, stress-free: the element X changes", "Fluorite oxides with 2 Nd on cation sites and 1 anion vacancy, in a cell of 32 formula units, stress-free: the host changes", "ZrO2 with 2n Nd on cation sites and n anion vacancies, in a cell of 32 formula units, stress-free: the number n changes"], "method": "Plane-wave PAW DFT in our DFT code, at 0 K, in a neutral periodic cell of 32 formula units, Zr30Nd2O63, with a smooth cutoff centred at 570 eV (510 in HSE06). Structures were searched with the learned potential PET-MAD, and relaxed on the forces of r²SCAN+rVV10. The cations are in one fixed quasi-random arrangement. Vacancies and guest anions are on the lowest sites that a search of each stress-free phase found. The search for the tetragonal phase leans against forms in which Hf and Zr lose their eighth bond, so such a form can lie lower. The cell's edges are relaxed and its angles held, but for the monoclinic one. The 4f shell of Nd is held in the core. Values in r²SCAN, PBEsol, LDA and HSE06 are each relaxed again in that functional, on its own lattice. Gaps are between the last filled and the first empty level on four k-points that include Γ, after a search for lower electronic states. Optical permittivities and Born charges are by perturbation theory, on k-points that our DFT code refines. The ions' harmonic response, the stiffness and the Berry phases are by finite differences on the k-point (¼, ¼, ¼), and in HSE06 on those four points.", "definitions": "Permittivities are relative and at fixed strain, stiffnesses are at fixed field, and piezoelectric constants are the proper ones. All are those of one domain, with no part from moving walls, hopping defects or a change of phase. Axes 1, 2 and 3 are x, y and z, which lie along or near each cell's a, b and c. In the polar phase a is the long axis, and c points along the polarisation as counted from the fluorite structure. The tetragonal phase has a cell like the fluorite's, and its fourfold axis is that of its largest shift, which is usually a. d33f is along c, with the plane across it clamped. A mean is a third of the trace. The effective polar frequency is that at which one vibration with all the Born charges' strength would give the ions' part of the permittivity. The shifts are means along axis 3, for a field or a strain along it, and linearity is tested only there. Coordinations are Hoppe's effective ones.", "known_errors": ["Mean errors of r²SCAN+rVV10 against measurements at room temperature, with marks that were set beforehand: monoclinic and polar fluorites' static permittivity, 17% on 4 values (mark 25%); bulk yttria-stabilised zirconia's static permittivity, 21% on 4 values (mark 20%) and 44% on 1 change with doping, which misses; doped tetragonal and cubic films' static permittivity, 41% on 6 values (mark 25%), which misses; yttria-stabilised zirconia's optical permittivity, 9% on 1 value (mark 10%).", "For HfO2 and its alloys alone, the sizes were off by these amounts: static permittivity −31 to +145% (8 values).", "For ZrO2 and its alloys alone, the sizes were off by these amounts: static permittivity −11 to +27% (6 values); optical permittivity +9% (1 value).", "Laboratories differ by up to about half on these permittivities. Stiffnesses, piezoelectric constants, strained films and uncompensated vacancies weren't checked against measurements.", "Against denser k-meshes, in one or two doped cells, the semilocal permittivities, stiffnesses and e33 moved by 0.2% at most, and the shears' e by under 2%, but the one k-point splits tetragonal HfO2's two equal principal values by up to 6%.", "In 16 polar cells VASP, along our DFT code's patterns of shifts, differed on average by 2.9% in the ions' part of ε33, 3.7% in e33 and 0.6% in C33.", "In 3 doped hafnias, the standard deviation between two or three quasi-random arrangements was 0 to 2% in the monoclinic phase's mean static permittivity, 1 to 5% in the polar one's, 18 to 39% in the tetragonal one's and 7 to 43% in e33.", "In 5 doped zirconias, the standard deviation between two or three quasi-random arrangements was 0 to 1% in the monoclinic phase's mean static permittivity, 1 to 10% in the polar one's, 2 to 7% in the tetragonal one's and 3 to 32% in e33."], "doubts": ["Some of these results are doubtful; see the notes after them."], "phases": {"polar orthorhombic (Pca2₁)": {"mean_static_permittivity": {"r²SCAN+rVV10": 25.8, "r²SCAN": 26.7, "PBEsol": 27.2, "LDA": 25.5, "HSE06": 25.7}, "static_permittivity_11_22_33": {"r²SCAN+rVV10": [21.8, 26.9, 28.9], "r²SCAN": [22.3, 28.1, 29.7], "PBEsol": [22.9, 28.9, 29.7], "LDA": [21.5, 26.9, 28.1], "HSE06": [21.5, 27.0, 28.6]}, "mean_optical_permittivity": {"r²SCAN+rVV10": 5.0, "r²SCAN": 4.98, "PBEsol": 5.45, "LDA": 5.43, "HSE06": 4.63}, "e33_C_per_m2": {"r²SCAN+rVV10": -1.73, "r²SCAN": -1.51, "PBEsol": -1.61, "LDA": -1.87, "HSE06": -1.41}, "e31_C_per_m2": {"r²SCAN+rVV10": -1.54, "r²SCAN": -1.79, "PBEsol": -1.37, "LDA": -0.98, "HSE06": -1.86}, "e32_C_per_m2": {"r²SCAN+rVV10": -1.93, "r²SCAN": -1.89, "PBEsol": -1.78, "LDA": -1.73, "HSE06": -1.78}, "e15_C_per_m2": {"r²SCAN+rVV10": -0.24, "r²SCAN": -0.31, "PBEsol": -0.24, "LDA": -0.14, "HSE06": -0.34}, "e24_C_per_m2": {"r²SCAN+rVV10": 0.7, "r²SCAN": 0.69, "PBEsol": 0.75, "LDA": 0.76, "HSE06": 0.6}, "d33_pm_per_V": {"r²SCAN+rVV10": -3.2, "r²SCAN": -2.2, "PBEsol": -3.0, "LDA": -4.2, "HSE06": -1.8}, "d31_pm_per_V": {"r²SCAN+rVV10": -2.0, "r²SCAN": -3.5, "PBEsol": -1.7, "LDA": 0.2, "HSE06": -4.2}, "d32_pm_per_V": {"r²SCAN+rVV10": -3.6, "r²SCAN": -3.3, "PBEsol": -3.4, "LDA": -3.4, "HSE06": -2.8}, "d15_pm_per_V": {"r²SCAN+rVV10": -3.2, "r²SCAN": -4.4, "PBEsol": -3.3, "LDA": -1.7, "HSE06": -5.0}, "d24_pm_per_V": {"r²SCAN+rVV10": 8.6, "r²SCAN": 8.7, "PBEsol": 9.8, "LDA": 9.5, "HSE06": 7.3}, "d33f_pm_per_V": {"r²SCAN+rVV10": -4.98, "r²SCAN": -4.29, "PBEsol": -4.73, "LDA": -5.34, "HSE06": -3.82}, "C11_C22_C33_GPa": {"r²SCAN+rVV10": [347, 359, 354], "r²SCAN": [325, 360, 359], "PBEsol": [338, 351, 345], "LDA": [373, 369, 355], "HSE06": [321, 375, 374]}, "C23_C13_C12_GPa": {"r²SCAN+rVV10": [119, 107, 137], "r²SCAN": [120, 100, 127], "PBEsol": [120, 109, 137], "LDA": [127, 126, 156], "HSE06": [124, 97, 125]}, "C44_C55_C66_GPa": {"r²SCAN+rVV10": [82, 76, 108], "r²SCAN": [80, 70, 103], "PBEsol": [76, 72, 103], "LDA": [81, 80, 112], "HSE06": [83, 69, 104]}, "Hill_bulk_and_shear_moduli_GPa": {"r²SCAN+rVV10": [198, 98], "r²SCAN": [192, 95], "PBEsol": [196, 93], "LDA": [212, 99], "HSE06": [195, 97]}, "gap_eV": {"r²SCAN+rVV10": 3.75, "r²SCAN": 3.8, "PBEsol": 3.33, "LDA": 3.3, "HSE06": 4.89}, "lattice_constants_A": {"r²SCAN+rVV10": [5.295, 5.083, 5.121], "r²SCAN": [5.311, 5.096, 5.136], "PBEsol": [5.279, 5.073, 5.109], "LDA": [5.234, 5.039, 5.069], "HSE06": [5.294, 5.082, 5.122]}, "what_explains_them_in_r²SCAN+rVV10": {"volume_per_cation_site_A3": 34.46, "density_g_per_cm3": 6.073, "by_element": {"Nd": {"coordination": 6.5, "bond_A": 2.351, "bader_charge_e": 2.2, "mean_born_charge_e": 4.18, "shift_against_O_pm_per_MV_per_cm": 1.27, "shift_against_O_pm_per_percent_of_strain": -2.35}, "Zr": {"coordination": 6.6, "bond_A": 2.144, "bader_charge_e": 2.68, "mean_born_charge_e": 5.35, "shift_against_O_pm_per_MV_per_cm": 1.01, "shift_against_O_pm_per_percent_of_strain": -1.21}, "O": {"coordination": 3.3, "bond_A": 2.149, "bader_charge_e": -1.35, "mean_born_charge_e": -2.68}}, "largest_shear_stress_that_the_held_shape_leaves_GPa": 0.4, "anions'_mean_polar_shift_A": 0.273, "vacancies'_and_guest_anions'_sites": [{"what": "anion vacancy", "bonded_sites": ["Nd", "Zr", "Zr"], "nearest_dopant_A": 2.0}], "effective_polar_frequency_per_cm": 294, "ions'_part_of_the_permittivity_33": {"linear": 23.9, "between fields of ±1 MV/cm": 23.9}, "with_the_ions_clamped": {"e33_C_per_m2": 0.61, "C33_GPa": 411}, "ions'_part_of_e33_C_per_m2": {"linear": -2.34, "between strains of ±0.5%": -2.34}}}, "tetragonal (P4₂/nmc)": {"mean_static_permittivity": {"r²SCAN+rVV10": 55.7, "r²SCAN": 50.8, "PBEsol": 46.2, "LDA": 37.2, "HSE06": 45.2}, "static_permittivity's_principal_values": {"r²SCAN+rVV10": [24.6, 56.2, 86.2], "r²SCAN": [22.0, 59.8, 70.7], "PBEsol": [26.2, 49.5, 62.8], "LDA": [28.7, 34.7, 48.3], "HSE06": [22.2, 50.4, 62.9]}, "mean_optical_permittivity": {"r²SCAN+rVV10": 5.05, "r²SCAN": 5.02, "PBEsol": 5.52, "LDA": 5.53, "HSE06": 4.68}, "gap_eV": {"r²SCAN+rVV10": 4.46, "r²SCAN": 4.44, "PBEsol": 3.94, "LDA": 3.94, "HSE06": 5.6}, "lattice_constants_A": {"r²SCAN+rVV10": [5.197, 5.111, 5.124], "r²SCAN": [5.227, 5.124, 5.133], "PBEsol": [5.164, 5.1, 5.118], "LDA": [5.098, 5.058, 5.083], "HSE06": [5.203, 5.108, 5.117]}, "share_of_Hf_and_Zr_with_eight_bonds_of_those_that_vacancies_allow": {"r²SCAN+rVV10": 0.95, "r²SCAN": 0.95, "PBEsol": 0.88, "LDA": 0.99, "HSE06": 0.91}, "no_value": {"r²SCAN+rVV10": "It's unstable against some strain, so nothing that rests on its stiffness is given."}, "what_explains_them_in_r²SCAN+rVV10": {"volume_per_cation_site_A3": 34.03, "density_g_per_cm3": 6.151, "by_element": {"Nd": {"coordination": 7.9, "bond_A": 2.389, "bader_charge_e": 2.22, "mean_born_charge_e": 4.14, "shift_against_O_pm_per_MV_per_cm": 0.9}, "Zr": {"coordination": 6.7, "bond_A": 2.154, "bader_charge_e": 2.69, "mean_born_charge_e": 5.43, "shift_against_O_pm_per_MV_per_cm": 2.35}, "O": {"coordination": 3.4, "bond_A": 2.165, "bader_charge_e": -1.35, "mean_born_charge_e": -2.71}}, "largest_shear_stress_that_the_held_shape_leaves_GPa": 0.5, "anions'_mean_tetragonal_shift_along_a_b_c_A": [0.22, 0.02, 0.08], "vacancies'_and_guest_anions'_sites": [{"what": "anion vacancy", "bonded_sites": ["Zr", "Zr", "Zr", "Zr"], "nearest_dopant_A": 4.3}], "effective_polar_frequency_per_cm": 190, "ions'_part_of_the_permittivity_33": {"linear": 68.5, "between fields of ±1 MV/cm": 56.2}}}, "monoclinic (P2₁/c)": {"mean_static_permittivity": {"r²SCAN+rVV10": 20.2, "r²SCAN": 20.6, "PBEsol": 21.0, "LDA": 19.7, "HSE06": 19.8}, "static_permittivity's_principal_values": {"r²SCAN+rVV10": [16.7, 21.2, 22.7], "r²SCAN": [17.1, 21.6, 23.0], "PBEsol": [17.3, 22.0, 23.6], "LDA": [16.3, 20.6, 22.3], "HSE06": [16.8, 20.5, 21.9]}, "mean_optical_permittivity": {"r²SCAN+rVV10": 4.85, "r²SCAN": 4.81, "PBEsol": 5.25, "LDA": 5.25, "HSE06": 4.47}, "Hill_bulk_and_shear_moduli_GPa": {"r²SCAN+rVV10": [154, 87]}, "gap_eV": {"r²SCAN+rVV10": 3.9, "r²SCAN": 3.92, "PBEsol": 3.44, "LDA": 3.41, "HSE06": 5.01}, "lattice_constants_A": {"r²SCAN+rVV10": [5.301, 5.149, 5.264], "r²SCAN": [5.346, 5.177, 5.258], "PBEsol": [5.311, 5.152, 5.243], "LDA": [5.252, 5.108, 5.212], "HSE06": [5.344, 5.176, 5.231]}, "what_explains_them_in_r²SCAN+rVV10": {"angles_deg": [90.0, 90.0, 98.7], "volume_per_cation_site_A3": 35.5, "density_g_per_cm3": 5.896, "by_element": {"Nd": {"coordination": 6.3, "bond_A": 2.322, "bader_charge_e": 2.2, "mean_born_charge_e": 4.16, "shift_against_O_pm_per_MV_per_cm": 0.62}, "Zr": {"coordination": 6.6, "bond_A": 2.142, "bader_charge_e": 2.68, "mean_born_charge_e": 5.28, "shift_against_O_pm_per_MV_per_cm": 0.6}, "O": {"coordination": 3.4, "bond_A": 2.148, "bader_charge_e": -1.34, "mean_born_charge_e": -2.64}}, "largest_shear_stress_that_the_held_shape_leaves_GPa": 0.2, "vacancies'_and_guest_anions'_sites": [{"what": "anion vacancy", "bonded_sites": ["Nd", "Zr", "Zr"], "nearest_dopant_A": 2.1}], "effective_polar_frequency_per_cm": 337, "ions'_part_of_the_permittivity_33": {"linear": 16.3, "between fields of ±1 MV/cm": 16.3}}}}, "changes": {"from": "ZrO2, stress-free", "the polar phase's mean static permittivity": {"r²SCAN+rVV10": 0.8, "r²SCAN": 0.9, "PBEsol": 0.8, "LDA": 1.0, "HSE06": 0.9, "methods_agree_on_the_sign": "yes"}, "the polar phase's e33, in C/m²": {"r²SCAN+rVV10": -0.07, "r²SCAN": -0.03, "PBEsol": -0.05, "LDA": -0.09, "HSE06": 0.0, "methods_agree_on_the_sign": "too close to tell"}, "the polar phase's d33 with its plane clamped, in pm/V": {"r²SCAN+rVV10": -0.55, "r²SCAN": -0.39, "PBEsol": -0.44, "LDA": -0.58, "HSE06": -0.26, "methods_agree_on_the_sign": "yes"}, "the tetragonal phase's mean static permittivity": {"r²SCAN+rVV10": 7.0, "r²SCAN": -6.0, "PBEsol": -5.3, "LDA": -3.0, "HSE06": -7.1, "methods_agree_on_the_sign": "no"}, "the monoclinic phase's mean static permittivity": {"r²SCAN+rVV10": 0.4, "r²SCAN": 0.5, "PBEsol": 0.4, "LDA": 0.2, "HSE06": 0.6, "methods_agree_on_the_sign": "too close to tell"}}, "r²SCAN+rVV10_structure_of_the_polar_phase": {"cell_A": [[10.59, 0.0, 0.0], [0.0, 10.167, 0.0], [0.0, 0.0, 10.243]], "fractional_positions": {"Nd": "0.9916 0.9979 0.9949; 0.7575 0.4994 0.7476", "Zr": "0.9851 0.9911 0.5010; 0.0193 0.7534 0.7463; 0.0188 0.7571 0.2487; 0.9869 0.4899 0.9999; 0.9851 0.4903 0.4974; 0.0132 0.2594 0.7494; 0.0167 0.2620 0.2530; 0.7634 0.9855 0.7446; 0.7669 0.9952 0.2548; 0.7396 0.7679 0.0178; 0.7366 0.7607 0.4948; 0.7660 0.4908 0.2495; 0.7337 0.2573 0.0020; 0.7349 0.2550 0.4985; 0.4849 0.9919 0.9977; 0.4835 0.9939 0.4967; 0.4972 0.7626 0.7403; 0.5138 0.7580 0.2479; 0.4865 0.4890 0.0052; 0.4876 0.4874 0.5044; 0.5141 0.2526 0.7516; 0.5156 0.2582 0.2510; 0.2595 0.9920 0.7504; 0.2658 0.9924 0.2486; 0.2376 0.7544 0.9992; 0.2341 0.7577 0.4969; 0.2675 0.4866 0.7502; 0.2683 0.4914 0.2537; 0.2341 0.2622 0.0053; 0.2346 0.2564 0.5004", "O": "0.8541 0.8414 0.8679; 0.8849 0.8510 0.6226; 0.8679 0.8574 0.3759; 0.8776 0.8496 0.1330; 0.9448 0.5894 0.8198; 0.8260 0.5952 0.5502; 0.9369 0.5871 0.3093; 0.8108 0.5861 0.0520; 0.8718 0.3424 0.8793; 0.8846 0.3545 0.6213; 0.8646 0.3571 0.3749; 0.8849 0.3611 0.1280; 0.9268 0.0861 0.7927; 0.8106 0.0819 0.5604; 0.9342 0.0926 0.3215; 0.8086 0.0967 0.0821; 0.6130 0.8591 0.8738; 0.6287 0.8879 0.6233; 0.6136 0.8912 0.3747; 0.6326 0.9006 0.1269; 0.5871 0.6430 0.5971; 0.6854 0.6622 0.3162; 0.5725 0.6569 0.0723; 0.6094 0.3818 0.8802; 0.6275 0.3781 0.6196; 0.6176 0.3958 0.3738; 0.6344 0.3922 0.1269; 0.6762 0.1430 0.8298; 0.5674 0.1508 0.5750; 0.6791 0.1590 0.3237; 0.5608 0.1596 0.0730; 0.3623 0.8571 0.8713; 0.3798 0.8591 0.6185; 0.3641 0.8565 0.3705; 0.3896 0.8568 0.1203; 0.4541 0.5900 0.8269; 0.3297 0.5979 0.5795; 0.4362 0.5937 0.3292; 0.3230 0.5922 0.0766; 0.3649 0.3567 0.8757; 0.3845 0.3547 0.6259; 0.3683 0.3575 0.3780; 0.3835 0.3557 0.1280; 0.4298 0.0861 0.8196; 0.3162 0.0923 0.5733; 0.4325 0.0920 0.3223; 0.3168 0.0886 0.0690; 0.1224 0.8792 0.8644; 0.1346 0.8931 0.6195; 0.1151 0.8932 0.3737; 0.1445 0.8838 0.1285; 0.1937 0.6518 0.8210; 0.0742 0.6548 0.5697; 0.1843 0.6570 0.3229; 0.0663 0.6608 0.0669; 0.1184 0.3909 0.8765; 0.1364 0.3926 0.6268; 0.1185 0.3939 0.3765; 0.1372 0.4048 0.1275; 0.1736 0.1504 0.8321; 0.0670 0.1602 0.5686; 0.1852 0.1589 0.3233; 0.0739 0.1769 0.0829"}}, "notes_on_the_results": {"doubts": ["In r²SCAN+rVV10 the tetragonal cell would deform if it were wholly free, so its permittivity is only that of a held cell. The other methods weren't tested for that."]}, "run_times": ["one phase's search with PET-MAD, and its r²SCAN+rVV10 relaxations in our DFT code, 6 runs (95 atoms): 711 to 2,931 s each on 8 vCPUs (AMD EPYC).", "r²SCAN+rVV10 relaxations and responses to fields and strains, for 3 phases, in our DFT code (95 atoms): 3,521 s on 16 vCPUs (AMD EPYC).", "the phases relaxed again in r²SCAN, in our DFT code, with steps from PET-MAD (95 atoms): 290 s on 8 vCPUs (AMD EPYC).", "r²SCAN relaxations and responses to fields and strains, for 3 phases, in our DFT code (95 atoms): 1,560 s on 16 vCPUs (AMD EPYC).", "the phases relaxed again in PBEsol, in our DFT code, with steps from PET-MAD (95 atoms): 173 s on 8 vCPUs (AMD EPYC).", "PBEsol relaxations and responses to fields and strains, for 3 phases, in our DFT code (95 atoms): 1,099 s on 16 vCPUs (AMD EPYC).", "the phases relaxed again in LDA, in our DFT code, with steps from PET-MAD (95 atoms): 197 s on 8 vCPUs (AMD EPYC).", "LDA relaxations and responses to fields and strains, for 3 phases, in our DFT code (95 atoms): 1,384 s on 16 vCPUs (AMD EPYC).", "HSE06 relaxations and responses to fields and strains, for 3 phases, in our DFT code (95 atoms): 379 s on one H200."]}